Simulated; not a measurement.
{"formula": "RbKAu4As2", "space_group": "I-4", "property": "orbital make-up of the electronic states", "method": {"name": "r²SCAN+rVV10, with Löwdin's projections of the states", "program": "our DFT code", "known_error": "In our tests on 61 crystals, our DFT code and VASP agreed within 0.05 eV on a centre and 1 point on a share nine times in ten, but another choice of orbitals often changes a share by 10 to 60% of itself, and typically moves a centre by 0.1 eV, or by 0.3 for an early metal's d and 0.7 for a metal's p."}, "notes": ["Our DFT code projects the states on free atoms' orbitals, made orthogonal by Löwdin's method, and our own script averages over energy, so counts and shares are approximate.", "A shell's centre is the mean energy of the middle 80% of its filled states, over all its element's atoms, and its marks are the means around their 10% and 90% points. Its count includes its share of the bonds, so a formally empty shell has one too.", "The shares of the highest filled and the lowest empty state are means over any states that are degenerate with them. Those within 0.3 eV can differ, since a flatter band nearby can outweigh that state.", "These states are calculated without spin–orbit coupling, which would split Au 5d and Rb 4p.", "The remaining notes are on the crystal's structure and ground state.", "With spin–orbit coupling a gap in r²SCAN+rVV10 is usually too narrow, so it needn't be nearer the real one than the gap without."], "caution": "Some of these results are doubtful; see the notes after them.", "structure": {"cell": {"a": 5.667, "c": 15.786}, "sites": [["Rb", "2a", 0, 0, 0], ["K", "2c", 0, 0.5, 0.25], ["Au", "8g", 0.0311, 0.2492, 0.6255], ["As", "2b", 0, 0, 0.5], ["As", "2d", 0, 0.5, 0.75]], "relaxed_in": "r²SCAN+rVV10", "starting_structure": "a calculated one from the Open Quantum Materials Database"}, "values": {"filled_shells": {"Rb 4p": {"electrons_per_atom": 6.0, "centre_eV": -12.07, "lower_mark_eV": -12.2, "upper_mark_eV": -12.0}, "K 3p": {"electrons_per_atom": 6.0, "centre_eV": -15.09, "lower_mark_eV": -15.1, "upper_mark_eV": -15.1}, "Au 5d": {"electrons_per_atom": 9.6, "centre_eV": -4.35, "lower_mark_eV": -5.8, "upper_mark_eV": -3.1}, "As 4s": {"electrons_per_atom": 1.7, "centre_eV": -11.59, "lower_mark_eV": -12.5, "upper_mark_eV": -5.8}, "As 4p": {"electrons_per_atom": 4.1, "centre_eV": -3.23, "lower_mark_eV": -6.8, "upper_mark_eV": -0.9}}, "shares_within_0.3_eV_of_the_valence_band_top_percent": {"Au 5d": 39, "As 4p": 32, "the rest": 29}, "shares_within_0.3_eV_of_the_conduction_band_bottom_percent": {"As 4p": 9, "As 4s": 9, "Au 5d": 6, "the rest": 76}, "shares_of_the_highest_filled_state_percent": {"Au 5d": 42, "As 4p": 29, "the rest": 29}, "shares_of_the_lowest_empty_state_percent": {"As 4s": 9, "As 4p": 8, "Au 5d": 6, "the rest": 77}}, "ground_state": {"method": "r²SCAN+rVV10", "program": "our DFT code", "energy_above_hull_meV_per_atom": 108, "magnetic_order": "none"}, "notes_on_the_results": {"notes": ["Energies are from the valence-band top, and states are counted down to −12 eV, or −17 for Rb 4p, K 3p, As 4s and As 4p. A shell may have gaps between its marks, so its centre is a mean and needn't be a level. Weight in a distant band can pull a mark far out, and the centre too.", "The highest energy at which Rb 4p holds most of the states is −12.00 eV, with no empty range between that and the next filled states. The highest energy at which K 3p holds most of the states is −15.05 eV, and the next band begins 2.25 eV above that.", "The rest of the states lies in shells that aren't named, such as most elements' outer s, or in no orbital, as between the atoms. At the conduction-band bottom it is so large that the named shells are a poor description. Most metals' empty p shells aren't projected on, so their neighbours' counts and shares take in part of that weight.", "The remaining notes are on the crystal's structure and ground state.", "At its size, the gap in r²SCAN+rVV10 is typically 20 to 40% too narrow, by our tests, and can be under half the real one."]}, "run_times": {"this_property": ["Our DFT code, r²SCAN+rVV10 single point with density of states (8 atoms, 6×6×6 k-mesh, 11×11×11 k-mesh for the density of states): 46 s on 16 vCPUs (Intel Xeon)."]}}